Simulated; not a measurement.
{"formula": "Sc6GeP2S3", "space_group": "C2/m", "property": "plasma frequency and Fermi velocity", "method": {"name": "r²SCAN", "program": "The DFT code and BoltzTraP2 26.3.1", "known_error": "In our tests on 28 metals, its plasma frequencies missed the measured ones by 13% in the median and were mostly too high, most of all in the magnets Fe and FeSn, at 1.7 and 2.6 times the measured."}, "notes": ["BoltzTraP2 interpolated the bands from 770 irreducible k-points. The sums over the Fermi surface are at 300 K, without spin–orbit coupling. The plasma frequency is Drude's, unscreened. All electrons are taken to have one mean free path λ, which isn't calculated. Correlations that make electrons heavier are left out."], "structure": {"cell": {"a": 16.384, "b": 3.744, "c": 7.521, "beta": 103.56}, "sites": [["Sc", "4i", 0.1664, 0, 0.0893], ["Sc", "4i", 0.1697, 0, 0.5778], ["Sc", "4i", 0.4986, 0, 0.7496], ["Ge", "2a", 0, 0, 0], ["P", "4i", 0.3331, 0, 0.666], ["S", "2c", 0, 0, 0.5], ["S", "4i", 0.3327, 0, 0.1679]], "relaxed_in": "r²SCAN", "starting_structure": "a calculated one from the Alexandria database"}, "values": {"plasma_frequency_eV": 4.2, "rms_fermi_velocity_1e5_m_per_s": 6.63, "resistivity_times_mean_free_path_1e-16_ohm_m2": 19.0, "lowest_plasma_frequency_eV": 4.01, "highest_plasma_frequency_eV": 4.32, "resistivity_times_mean_free_path_along_best_axis_1e-16_ohm_m2": 17.7, "resistivity_times_mean_free_path_along_worst_axis_1e-16_ohm_m2": 20.8}, "ground_state": {"method": "r²SCAN", "program": "dft", "energy_above_hull_meV_per_atom": 7, "magnetic_order": "none"}, "notes_on_the_results": {"notes": ["The plasma frequency is 4.32 eV along b, 4.26 at 16° from [101] and 4.01 at 26° from [10−1], with a root mean square of 4.20. On their own k-mesh, these sums have 0.29 states per eV and atom at the Fermi level.", "The resistivity times λ is 17.7 × 10⁻¹⁶ Ω m² along b, 18.8 at 23° from the normal to the ab plane and 20.8 along [10−1], with a harmonic mean of 19.0."]}, "run_times": {"this_property": ["r²SCAN single point with band energies, 5 runs (12 atoms, 240 k-points): from 11 s (bands at 112 k-points) to 26 s (bands at 770 k-points) on 16 vCPUs (AMD EPYC), summing to 84 s.", "BoltzTraP2, band interpolation and Boltzmann transport, 3 runs (12 atoms, 5 bands): from 5 s (112 irreducible k-points) to 6 s (770 irreducible k-points) on 4 vCPUs (AMD EPYC), summing to 16 s.", "Together these used 23 vCPU-minutes."]}}